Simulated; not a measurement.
{"film": "Al3Sc", "face": "Al₃Sc(111)", "precursor": "ScBr3", "co_reactants": ["Al(CH3)3", "H2"], "about": "A calculated cycle of thermal atomic layer deposition (ALD), in growth on one face of the film itself, so it says nothing of nucleation on another material. Its values are calculated, and use a measurement only where they say so. The precursor and the process may never have been tried, and volatility wasn't calculated. * marks an adsorbed species, (g) a gas and (s) a solid. Formulas show which atoms are joined, and no multiple bonds.", "caveat": "In rev-vdW-DF2's tests of this slab with Cl, CO and an adatom, a finer k-mesh than the energies' moved an energy of adsorption by up to 0.03 eV (2.3%), a wider cell (where the site was the same) by 0.04 eV (2.8%), and more held layers by 0.11 eV (7.6%), where the percentages are of those energies' mean size.", "series": ["Thermal ALD on Al₃Sc(111) with Al(CH3)3 and then H2, in which the metal's precursor changes", "Thermal ALD on Al₃Sc(111) from ScBr3, in which the co-reactant changes", "Thermal ALD from ScBr3 and Al(CH3)3 and then H2, in which the film or its face changes"], "conditions": "ScBr3 at 10 Pa for 2 s, then Al(CH3)3 at 100 Pa for 10 s, then H2 at 100 Pa for 10 s, each followed by 5 s in vacuum. Single ScBr3 units are in equilibrium with larger molecules, which are taken to land as such units with no barrier. Single Al(CH3)3 units are in equilibrium with larger molecules, which are taken to land as such units with no barrier.", "method": {"slab": "The slab was cut from the crystal at rev-vdW-DF2's lattice (a = 4.094 Å), and is 7.3 Å thick, with its lowest 50% of atoms held and Al and Sc outermost. In rev-vdW-DF2 it had the lowest surface energy of 9 endings of 5 low-index faces that aren't polar, each in its smallest cell, at chemical potentials midway between those of the film's equilibria with its two neighbouring solids.", "dft": "Plane-wave PAW DFT in our DFT code. Each adsorbed fragment and each step was calculated alone on a slab about 11 to 14 Å wide. Learned potentials proposed poses and paths, and rev-vdW-DF2 gave the structures and the adsorbates' harmonic vibrations. r²SCAN+rVV10, optB88-vdW and RPBE are single points on those. optB88-vdW is close kin to rev-vdW-DF2, so their agreement shows little. RPBE has no dispersion, and can leave a molecule unbound on those structures, which acts as a false barrier to its landing, so its kinetics means little for bulky precursors.", "network": "The steps were listed by rule: the loss of each ligand, the scissions of small fragments, chosen transfers of H and of ligands, and the ways to volatile products. A step outside that list may be faster. A metal complex or silane that any of our cycles doses is taken only in the pose in which it lands, even where a step makes it on the face. Some have a form that is lower by 0.2 to about 2 eV, so such a step can be far too slow. No step here joins C* to C2*, which can matter. The co-reactant by itself runs on all this cycle's steps, which depend on the precursor's ligands, so its own deposit, and whether growth counts as self-limited, can differ greatly between cycles on one face.", "rates": "Harmonic transition-state theory, on the adsorbates' own modes less a saddle's lowest, with those under 50 cm⁻¹ raised to that, and ideal gases with their full entropy. There's no tunnelling, and equivalent paths count once. Diffusion and a molecule's landing in its adsorbed state are assumed to have no barrier. An atom joins or leaves a solid, with no barrier, as a bare adatom. On a flat face a lone one usually lies well above the solid, so the last ligand may leave more easily at a real step or island. A metal atom can also do so with one of the face's O, as at a kink, and in a further run with one halogen. Either can give etching, which may or may not be real. Where DFT's layers of a compound film's own elements, or of Al or Zn, gather into islands, atoms also pass straight between those and the solids, which can speed etching as well as growth, though a step's values are a lone adatom's. Other atoms first have to leave theirs.", "simulation": "Our own mean-field rate equations, with 15 sites a nm² and nothing fitted to measurements, ran from the clean face for up to 100 cycles. Residues can go on building up for thousands, so even a growth that isn't marked as still changing may later fall, or stop. By-products never return, one with a metal, Si or B but no C or H leaves no faster than its vapour pressure in that functional allows (where it isn't also a reactant, and the calculated solids and 100 Pa of O2 can make it up; RPBE's is often many powers of ten above the others', and can give false etching), and the face keeps its structure. In a cycle, residues stay on top and block the face, and a solid that their chemical potentials favour is only noted. The precursor was also run by itself, on the steps that all its cycles on this face share, and once more with its metal's carbides, nitrides, oxides and phosphides free to grow and one atomic layer of the film within reach. Any carbon of its own can also become graphite, with no barrier, in a third such run, and in no other. In those three its own O, and its N except on a nitride, are crowded as its other fragments are. No other solid has a surface of its own, so the model can miss the growth of an oxide that ends a real window. The cycles ended sooner only where they repeated exactly, or were very slow to integrate. Any others are marked as still changing if their deposit varied by over 5% plus 0.005 atoms a nm² in the last 30, unless they swing. A swing's mean can depend on the time steps. The metal and each calculated compound of the film's two elements can grow, with no barrier to nucleation or to mixing, though a bare metal atom reaches a compound only through its pure solid, and one atomic layer of the earlier film can react in each cycle, or in the whole of a reactant's run by itself. Many windows rest on that depth. Bare foreign adatoms that are under 1e-20 a site name no solid, unless the face also holds islands of them, or bare carbon chains.", "crowding": "A fragment's binding weakens as in DFT's layers of it, or of one with the same two or more atoms other than H, and steeply beyond the densest, which a small cell can make too sharp for a large ligand. Any other, and NH3, is raised by the layer's spreading pressure times its van der Waals footprint, and if it's volatile by at most its binding. Any attraction in DFT's layers is left out, unless single atoms gather into islands. A gas with a calculated vapour pressure counts as volatile above 1e-4 Pa, a sharp switch that can itself start or stop the growth. Only this cycle's own layers lend their curves, so another cycle on this face may crowd the same fragment differently. A molecule that may lie on top of the layer takes almost no room, so one that evaporates slowly can pile up past a layer. A metal complex's saddle is raised as its reactants are, and any other by the mean of its two sides. There are no hydrogen bonds between unlike species, so NH3 and H2O are hindered too much. In 5678 of our rev-vdW-DF2 calculations of a fragment or a saddle in a layer of another, made after this rule was chosen, the mean rise was 0.52 eV, and 0.80 eV by this rule, whose mean error was 0.50 eV (77% of the rises' mean size). 40% of those layers were of O, CO, Cl or F, and 75% on pure metals. A full layer can jam, since a step's products need their whole size in it, which can give a false lack of growth. Growth can be very sensitive to those sizes: making one residue 7% smaller cut one cycle's a hundredfold, and giving fragments that differ only in H their own sizes, in place of one, moved some onsets by over 200 K, in several functionals alike. The model also assumes that H crowds only H, that bare metal atoms crowd only each other, that a co-reactant's own O, N, halogen, Si, B, Al or Zn species crowd only each other (but for O beside a halide or oxide precursor), and that all the rest crowd each other. In DFT's layers those groups do crowd each other. The assumption stands in for a real layer's defects and for reactions on top of it, so the groups' amounts can add up to more than a real face holds. One further run has a single group."}, "checks_against_measurements": ["This model missed our pass mark against published processes (70% of each outcome right, and temperatures within 50 K, better than guessing their median and 75% in order). So did an earlier version, whose cases guided its changes. It ran at its own doses, on flat faces, and is fitted to no case, but wasn't built blind to any. Growth counted, self-limited or not, at any temperature that the paper tried, unless one foreign solid stayed favoured. The figures are rev-vdW-DF2's. Its new cases are too few for a pass. Of 6 processes that grew the metal, it grew it in 3, but all of those are just old cases with one more dose. In 6 that grew an oxide or a nitride, it grew no metal, but nothing else either. For 7 precursors, its temperatures of decomposition were a mean 219 K from the published ones (42% of the absolute temperature; +162 K with its sign), or 120 K (23%; +40 K) if their carbon can become graphite, against 85 K for guessing their median. Many of the published ones are only upper bounds, and one is disputed. On the old cases, which are no test of the changes, it grew the metal in 19 of the 24 that did (RPBE in 4, and rev-vdW-DF2 in 2 if every adsorbate crowds every other), and wrongly in 3 of the 11 that didn't. It was off by 78 K (16%; +58 K) in 18 lowest reported temperatures of growth, against 47 K for guessing, and by 267 K (50%; +255 K) in 8 of decomposition, or 126 K (24%; +37 K) with graphite, against 86 K. Temperatures outside 50 to 650 °C count as those ends, and without graphite 9 of the 15 precursors didn't decompose below 650 °C. Most of the processes that grew the metal burn the ligands of Ru, Rh or Ir, and none confirms the model's growth from a chloride, or of a silicide or an aluminide.", "Against the tabulated enthalpies of 26 whole reactions of 12 precursors (halides, carbonyls and RuO₄), for each molecule of precursor, the mean absolute error was 1.57 eV (47% of the mean size) in rev-vdW-DF2, 1.59 (47%) in r²SCAN+rVV10, 1.94 (57%) in optB88-vdW and 1.76 (52%) in RPBE. Every one was too far uphill in every method, so the methods' spread doesn't show this error. VASP repeated three of them in all but RPBE, and was a further 0.05 to 0.36 eV uphill (2% to 13% of the error). In rev-vdW-DF2, 93 differences between them of over 0.3 eV (5.1 on average) were 15% off, and 95% had the right sign. So rev-vdW-DF2 missed our pass mark (0.5 eV and 15%). For 3 that burn two precursors' ligands, the mean absolute error was 5.53 eV (8.9% of the mean size) in rev-vdW-DF2, 4.46 (7.1%) in r²SCAN+rVV10, 5.67 (9.1%) in optB88-vdW and 4.88 (7.8%) in RPBE. So rev-vdW-DF2 missed our pass mark (the same).", "Against 15 barriers of small molecules on Ru, Rh, Ir and NiAl, derived from measurements (three are those of functionals that match molecular beams, one of them RPBE), the mean absolute error was 0.41 eV (46% of the mean size) in rev-vdW-DF2, 0.50 (55%) in r²SCAN+rVV10, 0.35 (39%) in optB88-vdW and 0.16 (18%) in RPBE. On average rev-vdW-DF2 put the 7 from the gas 0.56 eV (77%) too low, the 5 splittings on the surface 0.29 eV (31%) too low and the 3 recombinations 0.28 eV (22%) too high. In rev-vdW-DF2, 29 differences between them of over 0.2 eV (0.87 on average) were 58% off, and 86% had the right sign. So rev-vdW-DF2 missed our pass mark (0.2 eV and 25%, with differences under 50% off and 85% right in sign). RPBE met it. Trends between faces are barely tested. No measured case had a halogen, a precursor or a large ligand, or was on Mo or a silicide.", "Against 9 binding energies of H, O and small molecules on Ru, Rh and Ir, derived from measurements, the mean absolute error was 0.33 eV (29% of the mean size) in rev-vdW-DF2, 0.49 (43%) in r²SCAN+rVV10, 0.33 (29%) in optB88-vdW and 0.29 (25%) in RPBE. In rev-vdW-DF2, all of them were too strong. RPBE's error is mostly that of NH₃ and two alkanes, which it binds too weakly or not at all. In rev-vdW-DF2, 7 differences between them of over 0.2 eV (0.61 on average) were 25% off, and 100% had the right sign. So rev-vdW-DF2 missed our pass mark (0.2 eV and 25%, with differences under 50% off and 85% right in sign). Trends between faces are barely tested. No measured case had a halogen, a precursor or a large ligand, or was on Mo or a compound."], "this_network": {"fragments": 46, "steps": {"with a saddle": 67, "with no saddle on their lowest proposed path": 5, "with an estimated top": 1, "dropped, since a fragment of theirs falls apart by itself": 1}, "layers": 10}, "how_steps_are_given": "Each functional's list is the reaction energy and the barrier (electronic, in eV), and log10 of the rate constant per second at 200, 300 and 400 °C. All are for the bare face, and count from reactants that lie apart, so crowding changes them. A rate is the constant times each reactant's coverage, and a landing's is for one site at its dose's pressure. The bonds and the prefactor are rev-vdW-DF2's, and the prefactor goes with the electronic barrier at 300 °C. The lists of fastest steps rank only scissions, chosen transfers and desorption, and not additions or most other reverse steps, which may be faster.", "cycle": {"simulation": "rev-vdW-DF2's at 250 °C", "outcome": "self-limited growth, off the film's composition, with solid C favoured", "its last cycle's balance for each Sc atom, to two figures, without traces but with side reactions, which an endless supply of gas can make huge": "12 Al(CH3)3(g) + 0.62 [ScBr3]2(g) + 2.9 H2(g) → Al3Sc(s) + 3.3 Al(s) + 3 Al(CH3)2Br(g) + 2.4 AlH(CH3)2(g) + 0.25 ScBr3(g) + 4.8 C2H4(g) + 0.32 C2H2(g) + 14 CH4(g)", "doubt": "For its gases to leave at 250 °C, the model's crowding has to weaken their binding: ScBr3's by at least 1.2 eV. On a real face they may stay, or react in another way.", "route": "One closed route along that cycle's net flows, for one unit of Al3Sc. Others run beside it, so its net reaction needn't be the balance.", "net": {"reaction": "6 Al(CH3)3(g) + 1/2 [ScBr3]2(g) + 3 H2(g) → Al3Sc(s) + 3 Al(CH3)2Br(g) + 3/2 C2H4(g) + 9 CH4(g)", "electronic energy, and free energy at 200, 300 and 400 °C with each gas at 1 bar, in eV": {"rev-vdW-DF2": [-4.64, -5.43, -5.7, -5.94], "r²SCAN+rVV10": [-4.79, -5.58, -5.85, -6.09], "optB88-vdW": [-4.01, -4.8, -5.07, -5.31], "RPBE": [-4.81, -5.6, -5.87, -6.11]}, "agreement": "The functionals agree on the sign at 300 °C, where they differ by up to 0.80 eV, or 14% of its mean size.", "by_other_methods": {"about": "Enthalpy at 298 K, partly from measurement. The gases and the solid's free atoms are in each method, in Gaussians, with rev-vdW-DF2's vibrations. The atoms condense by their elements' measured enthalpies of sublimation (CRC Handbook, 2000), and a compound forms from its elements in rev-vdW-DF2. It has no spin–orbit coupling, whose lowering of a heavy atom would put deposition further downhill. No rate or simulation uses it. Against the tabulated enthalpies of 12 reductions of gaseous halides and oxides by H₂, the mean absolute error was 0.46 eV (20% of the mean size) in ωB97M-V, 0.55 (23%) in ωB97M(2) and 0.35 (15%) in CCSD(T). So ωB97M-V missed our pass mark (0.5 eV and 15%). On the 26 reactions by which the slabs' methods were checked, the mean absolute error was 0.72 eV (21% of the mean size) in ωB97M-V, 0.85 (25%) in ωB97M(2) and 0.32 (9.4%) in CCSD(T). On the 3 that burn ligands, the mean absolute error was 1.68 eV (2.7% of the mean size) in ωB97M-V, 1.68 (2.7%) in ωB97M(2) and 0.32 (2.1%) in CCSD(T) (on the 1 that gave a value). No scored case had Rh or Ir.", "enthalpy_at_25_°C_eV": {"CCSD(T)": -3.97, "ωB97M-V": -3.84, "ωB97M(2)": -3.95}}}, "doses": [{"dose": "ScBr3", "sum": "1/2 [ScBr3]2(g) → ScBr3*", "steps": [{"step": "[ScBr3]2(g) → 2 ScBr3*", "times": "1/2", "rev-vdW-DF2": [-4.5, 0.0, 3.5, 3.5, 3.3], "r²SCAN+rVV10": [-4.66, 0.0, 3.5, 3.5, 3.4], "optB88-vdW": [-4.59, 0.0, 3.5, 3.5, 3.4], "RPBE": [-2.47, 0.0, 3.5, 2.8, 1.2]}]}, {"dose": "Al(CH3)3", "sum": "6 Al(CH3)3(g) + ScBr3* → Al3Sc(s) + 3 Al(CH3)2Br(g) + 9 CH4(g) + 3/2 C2*", "steps": [{"step": "Al(CH3)3(g) → Al(CH3)3*", "times": "6", "rev-vdW-DF2": [-1.07, 0.0, 5.0, 4.9, 4.9], "r²SCAN+rVV10": [-1.15, 0.0, 5.0, 4.9, 4.9], "optB88-vdW": [-1.11, 0.0, 5.0, 4.9, 4.9], "RPBE": [-0.2, 0.0, 1.9, 1.7, 1.6]}, {"step": "Al(CH3)3* → Al(CH3)2* + CH3*", "times": "6", "rev-vdW-DF2": [-0.35, 0.21, 9.8, 10.2, 10.4], "r²SCAN+rVV10": [-0.42, 0.16, 10.3, 10.6, 10.8], "optB88-vdW": [-0.3, 0.25, 9.4, 9.8, 10.1], "RPBE": [-0.28, 0.3, 8.8, 9.4, 9.8], "bonds_at_the_saddle": "Al–C 2.40 Å", "log10_prefactor": 12.0}, {"step": "ScBr3* → ScBr2* + Br*", "rev-vdW-DF2": [0.66, 4.1, 5.6, 6.6], "r²SCAN+rVV10": [0.68, 0.87, 3.3, 4.9, 6.0], "optB88-vdW": [0.7, 0.81, 3.9, 5.4, 6.5], "RPBE": [0.65, 0.76, 4.5, 5.9, 6.9], "bonds_at_the_saddle": "Sc–Br 4.55 Å", "log10_prefactor": 12.5}, {"step": "Al(CH3)2* → Al(CH3)* + CH3*", "times": "3", "rev-vdW-DF2": [0.06, 0.84, 3.7, 5.2, 6.3], "r²SCAN+rVV10": [-0.02, 4.1, 5.6, 6.6], "optB88-vdW": [0.08, 0.87, 3.3, 4.9, 6.0], "RPBE": [0.09, 0.89, 3.2, 4.8, 5.9], "bonds_at_the_saddle": "Al–C 2.23 Å", "log10_prefactor": 12.6}, {"step": "Al(CH3)* → Al* + CH3*", "times": "3", "rev-vdW-DF2": [0.27, 1.21, 1.0, 3.1, 4.7], "r²SCAN+rVV10": [0.29, 1.36, -0.7, 1.8, 3.5], "optB88-vdW": [0.29, 1.19, 1.2, 3.3, 4.8], "RPBE": [0.53, 1.39, -0.9, 1.6, 3.3], "bonds_at_the_saddle": "Al–C 3.01 Å", "log10_prefactor": 13.8}, {"step": "CH3* → CH2* + H*", "times": "3", "rev-vdW-DF2": [-0.32, 0.99, 3.8, 5.4, 6.5], "r²SCAN+rVV10": [-0.38, 1.02, 3.5, 5.1, 6.3], "optB88-vdW": [-0.34, 1.04, 3.2, 4.9, 6.1], "RPBE": [-0.17, 1.11, 2.5, 4.3, 5.6], "bonds_at_the_saddle": "C–H 1.59 Å", "log10_prefactor": 14.1}, {"step": "CH2* → CH* + H*", "times": "3", "rev-vdW-DF2": [0.47, 1.29, 1.1, 3.2, 4.7], "r²SCAN+rVV10": [0.41, 1.38, 0.0, 2.3, 4.0], "optB88-vdW": [0.41, 1.29, 1.0, 3.2, 4.7], "RPBE": [0.58, 1.33, 0.6, 2.8, 4.4], "bonds_at_the_saddle": "C–H 1.71 Å", "log10_prefactor": 14.5}, {"step": "2 CH* → C2H2*", "times": "3/2", "rev-vdW-DF2": [-0.45, 0.61, 6.1, 7.3, 8.1], "r²SCAN+rVV10": [-0.24, 0.81, 3.9, 5.5, 6.5], "optB88-vdW": [-0.34, 0.67, 5.4, 6.7, 7.6], "RPBE": [-0.64, 0.54, 6.8, 7.9, 8.6], "bonds_at_the_saddle": "C–C 2.39 Å", "log10_prefactor": 12.6}, {"step": "C2H2* → CHC* + H*", "times": "3/2", "rev-vdW-DF2": [0.38, 1.45, -0.4, 2.0, 3.7], "r²SCAN+rVV10": [0.25, 1.52, -1.2, 1.4, 3.2], "optB88-vdW": [0.35, 1.47, -0.7, 1.8, 3.5], "RPBE": [0.59, 1.52, -1.3, 1.3, 3.1], "bonds_at_the_saddle": "C–H 1.57 Å", "log10_prefactor": 14.7}, {"step": "CHC* → C2* + H*", "times": "3/2", "rev-vdW-DF2": [-0.21, 0.88, 5.0, 6.4, 7.5], "r²SCAN+rVV10": [-0.19, 1.01, 3.7, 5.4, 6.5], "optB88-vdW": [-0.26, 0.89, 4.9, 6.4, 7.4], "RPBE": [-0.07, 0.99, 3.9, 5.5, 6.7], "bonds_at_the_saddle": "C–H 1.58 Å", "log10_prefactor": 14.2}, {"step": "ScBr2* → ScBr* + Br*", "rev-vdW-DF2": [0.84, 0.92, 2.7, 4.4, 5.6], "r²SCAN+rVV10": [0.9, 1.03, 1.6, 3.5, 4.8], "optB88-vdW": [0.88, 0.93, 2.6, 4.3, 5.5], "RPBE": [0.88, 0.94, 2.5, 4.3, 5.5], "bonds_at_the_saddle": "Sc–Br 4.42 Å", "log10_prefactor": 12.5}, {"step": "ScBr* → Sc* + Br*", "rev-vdW-DF2": [0.92, 1.0, 1.8, 3.7, 5.0], "r²SCAN+rVV10": [1.03, 1.15, 0.2, 2.4, 3.9], "optB88-vdW": [0.96, 1.01, 1.7, 3.5, 4.9], "RPBE": [1.0, 1.06, 1.2, 3.2, 4.5], "bonds_at_the_saddle": "Sc–Br 4.33 Å", "log10_prefactor": 12.5}, {"step": "Al(CH3)2* + Br* → Al(CH3)2Br*", "times": "3", "rev-vdW-DF2": [0.26, 0.45, 7.6, 8.5, 9.1], "r²SCAN+rVV10": [0.29, 0.51, 7.0, 8.0, 8.6], "optB88-vdW": [0.2, 0.4, 8.3, 9.0, 9.5], "RPBE": [0.17, 0.39, 8.4, 9.1, 9.6], "bonds_at_the_saddle": "Al–Br 2.61 Å", "log10_prefactor": 12.5}, {"step": "Al(CH3)2Br* → Al(CH3)2Br(g)", "times": "3", "rev-vdW-DF2": [1.47, 1.47, 2.5, 5.1, 6.8], "r²SCAN+rVV10": [1.53, 1.53, 1.8, 4.5, 6.4], "optB88-vdW": [1.52, 1.52, 2.0, 4.6, 6.5], "RPBE": [0.6, 0.6, 11.8, 12.7, 13.1], "log10_prefactor": 18.0}, {"step": "Sc* → Sc(s)", "reaction_energy_eV": {"rev-vdW-DF2": -0.43, "r²SCAN+rVV10": -0.4, "optB88-vdW": -0.45, "RPBE": -0.41}}, {"step": "1/3 Sc(s) + Al* → 1/3 Al3Sc(s)", "times": "3", "reaction_energy_eV": {"rev-vdW-DF2": -0.69, "r²SCAN+rVV10": -0.7, "optB88-vdW": -0.63, "RPBE": -0.69}}, {"step": "ScBr2* + CH3* → Sc(CH3)Br2*", "times": "9", "rev-vdW-DF2": [-0.13, 0.45, 8.6, 9.4, 9.9], "r²SCAN+rVV10": [-0.1, 0.52, 7.9, 8.8, 9.4], "optB88-vdW": [-0.16, 0.46, 8.5, 9.3, 9.9], "RPBE": [-0.1, 0.51, 7.9, 8.8, 9.5], "bonds_at_the_saddle": "Sc–C 3.07 Å", "log10_prefactor": 13.4}, {"step": "Sc(CH3)Br2* + H* → ScBr2* + CH4*", "times": "9", "note": "Its top is the highest of several saddles.", "rev-vdW-DF2": [0.08, 0.82, 4.6, 6.2, 7.2], "r²SCAN+rVV10": [0.12, 0.89, 3.9, 5.5, 6.7], "optB88-vdW": [0.12, 0.87, 4.0, 5.7, 6.8], "RPBE": [-0.22, 0.74, 5.5, 6.9, 7.8], "bonds_at_the_saddle": "Sc–C 2.29 Å, C–H 1.64 Å", "log10_prefactor": 13.4}, {"step": "CH4* → CH4(g)", "times": "9", "rev-vdW-DF2": [0.19, 0.19, 11.5, 11.7, 11.8], "r²SCAN+rVV10": [0.2, 0.2, 11.3, 11.5, 11.7], "optB88-vdW": [0.21, 0.21, 11.3, 11.5, 11.6], "RPBE": [-0.1, 0.0, 13.0, 13.1, 13.1], "log10_prefactor": 13.3}]}, {"dose": "H2", "sum": "3 H2(g) + 3/2 C2* → 3/2 C2H4(g)", "steps": [{"step": "H2(g) → H2*", "times": "3", "rev-vdW-DF2": [-0.28, 0.0, 5.8, 5.7, 5.7], "r²SCAN+rVV10": [-0.3, 0.0, 5.8, 5.7, 5.7], "optB88-vdW": [-0.27, 0.0, 5.8, 5.7, 5.7], "RPBE": [-0.09, 0.0, 4.9, 5.0, 5.1]}, {"step": "H2* → 2 H*", "times": "3", "note": "Its top is the highest of several saddles.", "rev-vdW-DF2": [-0.59, 0.46, 8.2, 8.9, 9.3], "r²SCAN+rVV10": [-0.71, 0.43, 8.6, 9.2, 9.6], "optB88-vdW": [-0.6, 0.5, 7.8, 8.5, 9.1], "RPBE": [-0.52, 0.52, 7.7, 8.4, 8.9], "bonds_at_the_saddle": "H–H 1.01 Å", "log10_prefactor": 12.9}, {"step": "C2* + H* → CHC*", "times": "3/2", "rev-vdW-DF2": [0.21, 1.09, 1.6, 3.6, 5.0], "r²SCAN+rVV10": [0.19, 1.19, 0.6, 2.8, 4.3], "optB88-vdW": [0.26, 1.14, 1.1, 3.2, 4.7], "RPBE": [0.07, 1.06, 1.9, 3.9, 5.3], "bonds_at_the_saddle": "C–H 1.58 Å", "log10_prefactor": 13.2}, {"step": "CHC* + H* → CH2C*", "times": "3/2", "rev-vdW-DF2": [-0.2, 0.81, 4.9, 6.5, 7.6], "r²SCAN+rVV10": [-0.03, 0.98, 3.1, 5.0, 6.3], "optB88-vdW": [-0.19, 0.87, 4.3, 5.9, 7.1], "RPBE": [-0.46, 0.67, 6.5, 7.8, 8.7], "bonds_at_the_saddle": "C–H 1.57 Å", "log10_prefactor": 13.6}, {"step": "CH2C* + H* → CH3C*", "times": "3/2", "rev-vdW-DF2": [0.08, 0.71, 5.3, 6.6, 7.6], "r²SCAN+rVV10": [0.12, 0.8, 4.3, 5.8, 6.9], "optB88-vdW": [0.1, 0.75, 4.8, 6.2, 7.2], "RPBE": [0.05, 0.75, 4.9, 6.3, 7.2], "bonds_at_the_saddle": "C–H 1.71 Å", "log10_prefactor": 12.9}, {"step": "CH3C* + H* → CH3CH*", "times": "3/2", "rev-vdW-DF2": [-0.52, 0.75, 5.8, 7.2, 8.2], "r²SCAN+rVV10": [-0.6, 0.81, 5.1, 6.7, 7.8], "optB88-vdW": [-0.47, 0.8, 5.2, 6.7, 7.8], "RPBE": [-0.62, 0.66, 6.8, 8.0, 8.9], "bonds_at_the_saddle": "C–H 1.71 Å", "log10_prefactor": 13.8}, {"step": "CH3CH* → CH2CH* + H*", "times": "3/2", "rev-vdW-DF2": [0.54, 1.08, 3.3, 5.0, 6.2], "r²SCAN+rVV10": [0.58, 1.16, 2.4, 4.3, 5.6], "optB88-vdW": [0.53, 1.11, 3.0, 4.7, 6.0], "RPBE": [0.71, 1.17, 2.3, 4.2, 5.6], "bonds_at_the_saddle": "C–H 1.71 Å", "log10_prefactor": 14.5}, {"step": "CH2CH* + H* → C2H4*", "times": "3/2", "rev-vdW-DF2": [-0.2, 0.81, 4.3, 5.8, 6.9], "r²SCAN+rVV10": [-0.21, 0.88, 3.6, 5.2, 6.4], "optB88-vdW": [-0.18, 0.85, 3.9, 5.5, 6.6], "RPBE": [-0.33, 0.76, 4.8, 6.3, 7.3], "bonds_at_the_saddle": "C–H 1.74 Å", "log10_prefactor": 13.0}, {"step": "C2H4* → C2H4(g)", "times": "3/2", "rev-vdW-DF2": [0.99, 0.99, 6.5, 8.3, 9.5], "r²SCAN+rVV10": [1.14, 1.14, 4.9, 6.9, 8.3], "optB88-vdW": [0.96, 0.96, 6.8, 8.5, 9.7], "RPBE": [0.26, 0.26, 13.0, 13.1, 13.1], "log10_prefactor": 17.0}]}]}, "competing_reactions": {"fastest_steps_of_each_reactant_and_ligand": {"ScBr3*": [{"step": "ScBr3* → ScBr2* + Br*", "values": "as above"}, {"step": "Al(CH3)3* + ScBr3* → Al(CH3)3Br* + ScBr2*", "note": "Its top is the highest of several saddles.", "rev-vdW-DF2": [1.06, 1.06, 2.6, 4.6, 6.1], "r²SCAN+rVV10": [1.13, 1.13, 1.8, 4.0, 5.6], "optB88-vdW": [1.05, 1.05, 2.7, 4.7, 6.2], "RPBE": [0.9, 0.9, 4.3, 6.1, 7.3], "bonds_at_the_saddle": "Sc–Br 2.75 Å, Al–Br 3.45 Å", "log10_prefactor": 14.0}, {"step": "ScBr3* + Al* → ScBr2* + AlBr*", "rev-vdW-DF2": [0.81, 0.95, 2.4, 4.2, 5.4], "r²SCAN+rVV10": [0.77, 0.95, 2.4, 4.1, 5.4], "optB88-vdW": [0.86, 0.98, 2.1, 3.9, 5.2], "RPBE": [0.48, 0.71, 4.9, 6.3, 7.2], "bonds_at_the_saddle": "Sc–Br 4.57 Å, Br–Al 2.36 Å", "log10_prefactor": 12.5}, {"step": "ScBr3* → ScBr3(g)", "rev-vdW-DF2": [3.21, 3.21, -15.8, -10.0, -6.0], "r²SCAN+rVV10": [3.36, 3.36, -17.4, -11.3, -7.1], "optB88-vdW": [3.29, 3.29, -16.6, -10.7, -6.5], "RPBE": [1.97, 1.97, -2.6, 0.9, 3.3], "log10_prefactor": 18.3}], "Al(CH3)3*": [{"step": "Al(CH3)3* → Al(CH3)2* + CH3*", "values": "as above"}, {"step": "Al(CH3)3* → Al(CH3)3(g)", "rev-vdW-DF2": [1.07, 1.07, 6.8, 8.6, 9.9], "r²SCAN+rVV10": [1.15, 1.15, 5.9, 7.9, 9.3], "optB88-vdW": [1.11, 1.11, 6.4, 8.3, 9.6], "RPBE": [0.2, 0.2, 13.0, 13.1, 13.1], "log10_prefactor": 18.1}, {"step": "Al(CH3)3* + ScBr3* → Al(CH3)3Br* + ScBr2*", "values": "as above"}], "H2*": [{"step": "H2* → H2(g)", "rev-vdW-DF2": [0.28, 0.28, 11.8, 12.1, 12.3], "r²SCAN+rVV10": [0.3, 0.3, 11.5, 11.9, 12.2], "optB88-vdW": [0.27, 0.27, 11.9, 12.2, 12.4], "RPBE": [0.09, 0.09, 13.0, 13.1, 13.1], "log10_prefactor": 14.6}, {"step": "H2* → 2 H*", "values": "as above"}, {"step": "H2* + Br* → HBr* + H*", "rev-vdW-DF2": [1.31, 1.4, -1.2, 1.3, 3.0], "r²SCAN+rVV10": [1.3, 1.4, -1.1, 1.3, 3.1], "optB88-vdW": [1.33, 1.42, -1.4, 1.1, 2.9], "RPBE": [1.19, 1.27, 0.2, 2.4, 4.0], "bonds_at_the_saddle": "H–H 1.81 Å, H–Br 1.46 Å", "log10_prefactor": 13.6}], "CH3*": [{"step": "CH3* → CH2* + H*", "values": "as above"}, {"step": "CH3* → CH3(g)", "rev-vdW-DF2": [2.17, 2.17, -5.7, -1.9, 0.8], "r²SCAN+rVV10": [2.07, 2.07, -4.6, -1.0, 1.6], "optB88-vdW": [2.15, 2.15, -5.4, -1.6, 1.0], "RPBE": [1.66, 1.66, -0.2, 2.7, 4.6], "log10_prefactor": 17.2}]}, "the_precursor_alone": {"about": "One dose and purge of the precursor on the clean face at 400 °C, in rev-vdW-DF2's simulation.", "gases_given_off_less_taken_up_per_nm2": {"[ScBr3]2(g)": -1.1, "ScBr3(g)": -0.4, "AlBr(g)": 0.038}, "left_on_each_nm2": {"ScBr3*": 2.5, "Al*": 0.26}, "one_of_its_routes": "[ScBr3]2(g) → 2 ScBr3*", "steps": [{"step": "[ScBr3]2(g) → 2 ScBr3*", "values": "as above"}]}, "by_thermodynamics": {"about": "Each reactant's most favourable overall reaction by itself or with the film, whatever its rate, among the calculated solids and this network's gases, by rev-vdW-DF2's free energy at 300 °C.", "ScBr3": {"reaction": "[ScBr3]2(g) → 2 ScBr3(s)", "electronic energy, and free energy at 200, 300 and 400 °C with each gas at 1 bar, in eV": {"rev-vdW-DF2": [-2.66, -1.45, -1.22, -0.98], "r²SCAN+rVV10": [-3.05, -1.84, -1.6, -1.37], "optB88-vdW": [-3.05, -1.84, -1.6, -1.37], "RPBE": [-0.47, 0.73, 0.97, 1.2]}, "agreement": "The functionals disagree on the sign at 300 °C, where they differ by up to 2.57 eV, or 191% of its mean size."}, "Al(CH3)3": {"reaction": "Al3Sc(s) + Al(CH3)3(g) → Al4C3(s) + ScH2(s) + 7/2 H2(g)", "electronic energy, and free energy at 200, 300 and 400 °C with each gas at 1 bar, in eV": {"rev-vdW-DF2": [-0.55, -2.01, -2.15, -2.3], "r²SCAN+rVV10": [-0.65, -2.11, -2.25, -2.4], "optB88-vdW": [-0.97, -2.43, -2.57, -2.72], "RPBE": [1.2, -0.26, -0.4, -0.55]}, "agreement": "The functionals agree on the sign at 300 °C, where they differ by up to 2.17 eV, or 118% of its mean size."}, "H2": "none"}, "decomposition_in_the_gas": {"method": "Single points in Gaussian bases in our DFT code, on PBE0-D3(BJ) structures, for the single steps that a search with the learned potential OrbMol-v2 found likeliest. Saddles have transition-state theory's rates, and bonds that break without one a ceiling, from rejoining at every collision. The rates are for 10 Pa of the vapour in 100 Pa of N2, and are forward ones alone, so less is lost where the products rejoin. Surfaces, chains and routes of several steps aren't counted, and can be far faster. Against 5 measured rates of silanes' and aluminium alkyls' eliminations at high pressure, the rates were off by a mean factor of 18.1 in ωB97M-V, 19.8 in PBE0-D3(BJ) and 86.0 in r²SCAN-D4. As free-energy barriers, in ωB97M-V, 8 differences between them of over 0.2 eV (0.68 on average) were 29% off, and 100% had the right sign. So ωB97M-V missed our pass mark (tenfold, with differences under 50% off and 85% right in sign). No transition metal's rate was checked, nor the slowing at low pressure. These rates aren't in the simulation.", "ScBr3": {"fastest_at_400_°C": "ScBr3 → ScBr2 + Br", "doubts": ["Some of these results are doubtful; see the notes after them."], "log10 of the calculated channels' forward rate per second at 200, 300 and 400 °C": {"ωB97M-V": [-34.6, -25.2, -18.7], "PBE0-D3(BJ)": [-36.3, -26.6, -19.9], "r²SCAN-D4": [-37.4, -27.5, -20.7], "ωB97M(2)": [-37.2, -27.4, -20.6], "CCSD(T)": [-40.9, -30.4, -23.1]}, "notes_on_the_results": {"doubts": ["These are the rates of the route through single ScBr3 alone, and neither the vapour's rate nor a ceiling on it: at 300 °C it's mostly oligomers, which may decompose far faster by themselves.", "The splitting of Sc2Br6 isn't counted as decomposition. In ωB97M-V, under 0.1% of the formula units in 10 Pa are single ScBr3 at 100 °C, and 17.3% at 400 °C. The total lacks their reactions with each other, and the oligomers' own channels."]}}, "Al(CH3)3": {"fastest_at_400_°C": "Al(CH3)3 → Al(CH3)2 + CH3", "log10 of a ceiling on the calculated channels' forward rate per second at 200, 300 and 400 °C": {"ωB97M-V": [-21.6, -14.8, -9.9], "PBE0-D3(BJ)": [-18.9, -12.6, -8.1], "r²SCAN-D4": [-17.6, -11.4, -7.1], "ωB97M(2)": [-21.1, -14.3, -9.6], "CCSD(T)": [-20.3, -13.7, -9.0]}}, "H2": {"fastest_at_400_°C": "H2 → 2 H", "log10 of a ceiling on the calculated channels' forward rate per second at 200, 300 and 400 °C": {"ωB97M-V": [-39.8, -31.6, -25.8], "PBE0-D3(BJ)": [-38.0, -30.1, -24.5], "r²SCAN-D4": [-39.4, -31.3, -25.6], "ωB97M(2)": [-39.8, -31.6, -25.8], "CCSD(T)": [-40.2, -31.9, -26.1]}}}}, "simulated_growth": {"about": "Simulated every 25 °C. Growth is the metal's atoms a nm² in the last cycle, and counts from 0.15. It's unlimited, as in chemical vapour deposition, if it's over 30 or if a dose of the precursor by itself still deposits over a quarter as much after 200 to 1,900 s of it, on the shared steps, which lack any traps or routes that this cycle's add. That deposit may then still be changing, by tenfold or more. What one reactant deposits otherwise is named at about that share, and etching is a net loss of the metal. Such rates assume an endless supply of gas. Self-limited growth needn't be saturated, since the cycle may clear the residues that stop a reactant by itself. A window is where growth is self-limited, the metal's share of the deposit is within 9 at.% of the film's, the precursor doesn't go on depositing with its residues, and no foreign solid is named. One is named only if it's favoured at the end of every dose (in unlimited growth, of the precursor's), among the elements and the incomplete set of compounds, nearly all binary, that were calculated. The face also has to hold over one atom a nm² of each of its foreign elements, even if only in whole ligands, so a solid may be favoured within a window too. Of several, the one that gains most for each of its atoms is named, though another may be more stable. All four functionals put every checked deposition from a halide, a carbonyl or RuO4 too far uphill, by about half of its enthalpy's mean size, so a lack of growth, or etching, may be false even where they agree.", "doubt": "In rev-vdW-DF2 ScBr3's dose is over 10,000 times its vapour pressure at 50 to 325 °C, so it would probably just condense there. The model doesn't let it, so any growth there may be false. Near or below the simulated amounts of C*, DFT's layers rebuild the face or react, so their saturation is unsure, and a real face may go on reacting.", "rev-vdW-DF2": {"outcomes": {"50 °C": "no growth of Al3Sc, with solid Sc4C3 favoured", "75 °C": "no growth of Al3Sc, with solid Al4C3 favoured", "100 to 150 °C": "no growth of Al3Sc, with solid C favoured", "175 to 275 °C": "self-limited growth, off the film's composition, with solid C favoured", "300 to 325 °C": "self-limited growth, with solid C favoured", "350 to 375 °C": "growth, with solid C favoured; the co-reactant by itself, from the clean face, goes on depositing its own metal", "400 to 450 °C": "growth, off the film's composition, with solid C favoured; the co-reactant by itself, from the clean face, goes on depositing its own metal", "475 °C": "growth, off the film's composition, with solid C favoured; a dose converts or removes nearly all of the main solid within reach, so the amounts may depend on that assumed depth; the co-reactant by itself, from the clean face, goes on depositing its own metal", "500 to 650 °C": "the cycles deposit an excess of the co-reactant's metal, off the film's composition, with solid C favoured; a dose converts or removes nearly all of the main solid within reach, so the amounts may depend on that assumed depth; the co-reactant by itself, from the clean face, goes on depositing its own metal"}, "°C": [100, 150, 200, 250, 300, 350, 400], "Sc in a cycle": [0, 0.037, 0.48, 0.84, 0.75, 0.4, 0.67], "Al in a cycle": [0.33, 0.57, 4.0, 5.3, 3.5, 1.9, 3.8], "Sc from the precursor alone": [0, 0, 0, 0, 0, 0, 0], "atoms from Al(CH3)3 alone, in one dose after a long exposure of the clean face": [0, 0, 0, 0, 0, 0.24, 0.6], "at_150_°C_where_the_cycles_give_no_growth": {"left_on_each_nm2": {"Al*": 14, "Al(CH3)*": 5.0, "ScBr3*": 2.2, "ScBr2*": 0.37}, "most_limiting_step": "Al(CH3)2Br* → Al(CH3)2Br(g), in the dose and purge of Al(CH3)3. Its barrier on the bare face is 1.47 eV. Made ten times faster both ways, it raises the growth a few cycles later from 0.037 to 0.099, the most of 27 tried that pile up no residue. Over the last 20 of 200 more cycles the mean growth is 0.099 with that haste, and 0.037 without."}}, "r²SCAN+rVV10": {"outcomes": {"50 °C": "no growth of Al3Sc, with solid ScH2 favoured", "75 °C": "no growth of Al3Sc, with solid Sc4C3 favoured", "100 to 150 °C": "no growth of Al3Sc, with solid Al4C3 favoured", "175 °C": "the cycles deposit an excess of the co-reactant's metal, with solid C favoured", "200 °C": "the cycles deposit an excess of the co-reactant's metal, with solid Al4C3 favoured", "225 to 250 °C": "the cycles deposit an excess of the co-reactant's metal, with solid C favoured", "275 °C": "the cycles deposit an excess of the co-reactant's metal, with solid C favoured; the co-reactant by itself, from the clean face, goes on depositing its own metal", "300 to 350 °C": "growth, off the film's composition, with solid C favoured; the co-reactant by itself, from the clean face, goes on depositing its own metal", "375 to 550 °C": "the cycles deposit an excess of the co-reactant's metal, off the film's composition, with solid C favoured; the co-reactant by itself, from the clean face, goes on depositing its own metal", "575 to 650 °C": "the cycles deposit an excess of the co-reactant's metal, off the film's composition, with solid C favoured; a dose converts or removes nearly all of the main solid within reach, so the amounts may depend on that assumed depth; the co-reactant by itself, from the clean face, goes on depositing its own metal"}, "°C": [100, 150, 200, 250, 300, 350, 400], "Sc in a cycle": [0, 0, 0.099, 0.094, 0.26, 0.46, 0.5], "Al in a cycle": [0, 0.87, 3.3, 3.0, 6.5, 17, 76], "Sc from the precursor alone": [0, 0, 0, 0, 0, 0, 0], "atoms from Al(CH3)3 alone, in one dose after a long exposure of the clean face": [0, 0, 0, 0, 0.8, 7.5, 6.7], "still_changing_in_the_last_cycle": "125 °C", "at_150_°C_where_the_cycles_give_no_growth": {"left_on_each_nm2": {"Al*": 14, "Al(CH3)*": 6.1, "CH2*": 3.0, "C2H2*": 1.2}, "most_limiting_step": "None was confirmed. Making Al(CH3)2Br* → Al(CH3)2Br(g) ten times faster both ways raises the growth a few cycles later from 0.0026 to 0.0043, the most of 23 tried that pile up no residue, but that gain fades. Over the last 20 of 200 more cycles the mean growth is 0.0024 with that haste, and 0.0022 without. No other step was followed so long."}}, "optB88-vdW": {"outcomes": {"50 °C": "no growth of Al3Sc, with solid ScH2 favoured", "75 to 125 °C": "no growth of Al3Sc, with solid Al4C3 favoured", "150 to 325 °C": "no growth of Al3Sc, with solid C favoured", "350 °C": "no growth of Al3Sc, with solid C favoured; the co-reactant by itself, from the clean face, goes on depositing its own metal", "375 to 425 °C": "growth, with solid C favoured; the co-reactant by itself, from the clean face, goes on depositing its own metal", "450 °C": "growth, off the film's composition, with solid C favoured; the co-reactant by itself, from the clean face, goes on depositing its own metal", "475 to 500 °C": "growth, off the film's composition, with solid C favoured; a dose converts or removes nearly all of the main solid within reach, so the amounts may depend on that assumed depth; the co-reactant by itself, from the clean face, goes on depositing its own metal", "525 to 650 °C": "the cycles deposit an excess of the co-reactant's metal, off the film's composition, with solid C favoured; a dose converts or removes nearly all of the main solid within reach, so the amounts may depend on that assumed depth; the co-reactant by itself, from the clean face, goes on depositing its own metal"}, "°C": [100, 150, 200, 250, 300, 350, 400], "Sc in a cycle": [0, 0.02, 0.12, 0.008, 0.0073, 0.038, 0.65], "Al in a cycle": [0.13, 0.12, 0.4, 0.024, 0.022, 0.18, 2.9], "Sc from the precursor alone": [0, 0, 0, 0, 0, 0, 0], "atoms from Al(CH3)3 alone, in one dose after a long exposure of the clean face": [0, 0, 0, 0, 0, 0.17, 0.97], "still_changing_in_the_last_cycle": "100 and 150 °C", "at_350_°C_where_the_cycles_give_no_growth": {"left_on_each_nm2": {"Al*": 14, "C2*": 6.2, "C*": 0.99, "Al(CH3)*": 0.4}, "most_limiting_step": "AlBr* → AlBr(g), in the dose and purge of ScBr3. Its barrier on the bare face is 1.99 eV. Made ten times faster both ways, it raises the growth a few cycles later from 0.038 to 0.14, the most of 25 tried that pile up no residue. Over the last 20 of 200 more cycles the mean growth is 0.073 with that haste, and 0.038 without."}}, "RPBE": {"outcomes": {"50 to 100 °C": "no growth of Al3Sc", "125 to 150 °C": "no growth of Al3Sc, with solid C favoured", "175 to 275 °C": "no growth of Al3Sc", "300 to 325 °C": "no growth of Al3Sc; the co-reactant by itself, from the clean face, goes on depositing its own metal", "350 to 450 °C": "growth; the co-reactant by itself, from the clean face, goes on depositing its own metal", "475 to 500 °C": "growth; a dose converts or removes nearly all of the main solid within reach, so the amounts may depend on that assumed depth; the co-reactant by itself, from the clean face, goes on depositing its own metal", "525 to 600 °C": "growth; the co-reactant by itself, from the clean face, goes on depositing its own metal", "625 to 650 °C": "growth, off the film's composition; a dose converts or removes nearly all of the main solid within reach, so the amounts may depend on that assumed depth; the co-reactant by itself, from the clean face, goes on depositing its own metal"}, "°C": [100, 150, 200, 250, 300, 350, 400], "Sc in a cycle": [0, 0.02, 0.048, 0.016, 0.063, 0.23, 0.33], "Al in a cycle": [0, 0.057, 0.14, 0.047, 0.21, 0.68, 0.96], "Sc from the precursor alone": [0, 0, 0, 0, 0, 0, 0], "atoms from Al(CH3)3 alone, in one dose after a long exposure of the clean face": [0, -0.021, 0.0085, 0, 0.16, 0.92, 1.9], "still_changing_in_the_last_cycle": "275 °C", "at_325_°C_where_the_cycles_give_no_growth": {"left_on_each_nm2": {"Al*": 12, "C*": 0.87}, "most_limiting_step": "None was confirmed. Making AlBr* → AlBr(g) ten times faster both ways raises the growth a few cycles later from 0.14 to 0.22, the most of 21 tried that pile up no residue, but that gain fades. Over the last 20 of 200 more cycles the mean growth is 0.18 with that haste, and 0.14 without. No other step was followed so long."}}, "rev-vdW-DF2, if every adsorbate crowds every other": {"50 to 150 °C": "no growth of Al3Sc", "175 to 375 °C": "no growth of Al3Sc, with solid C favoured", "400 to 500 °C": "growth, with solid C favoured; the co-reactant by itself, from the clean face, goes on depositing its own metal", "525 to 600 °C": "growth, with solid C favoured; a dose converts or removes nearly all of the main solid within reach, so the amounts may depend on that assumed depth; the co-reactant by itself, from the clean face, goes on depositing its own metal", "625 to 650 °C": "growth; a dose converts or removes nearly all of the main solid within reach, so the amounts may depend on that assumed depth; the co-reactant by itself, from the clean face, goes on depositing its own metal"}, "rev-vdW-DF2, if a metal atom can join or leave the film with one halogen, as at a kink": {"50 °C": "no growth of Al3Sc, with solid Sc4C3 favoured", "75 °C": "no growth of Al3Sc, with solid Al4C3 favoured", "100 to 150 °C": "no growth of Al3Sc, with solid C favoured", "175 to 200 °C": "self-limited growth, off the film's composition, with solid C favoured", "225 to 325 °C": "self-limited growth, with solid C favoured", "350 to 425 °C": "growth, with solid C favoured; the co-reactant by itself, from the clean face, goes on depositing its own metal", "450 °C": "growth, off the film's composition, with solid C favoured; the co-reactant by itself, from the clean face, goes on depositing its own metal", "475 °C": "growth, off the film's composition, with solid C favoured; a dose converts or removes nearly all of the main solid within reach, so the amounts may depend on that assumed depth; the co-reactant by itself, from the clean face, goes on depositing its own metal", "500 to 650 °C": "the cycles deposit an excess of the co-reactant's metal, off the film's composition, with solid C favoured; a dose converts or removes nearly all of the main solid within reach, so the amounts may depend on that assumed depth; the co-reactant by itself, from the clean face, goes on depositing its own metal"}}, "one_simulated_cycle": {"about": "Cycle 41 of rev-vdW-DF2's simulation at 250 °C, on each nm². Only the largest amounts are given.", "doses": [{"dose": "ScBr3", "gases_given_off_less_taken_up": {"[ScBr3]2(g)": -0.54, "ScBr3(g)": 0.032}, "left_after_its_purge": {"Al*": 14, "C2*": 3.4, "ScBr3*": 1.1, "C*": 1.0}, "change_in_solids": {}}, {"dose": "Al(CH3)3", "gases_given_off_less_taken_up": {"CH4(g)": 12, "Al(CH3)3(g)": -10, "Al(CH3)2Br(g)": 2.5, "H2(g)": 2.2, "AlH(CH3)2(g)": 2.0, "C2H2(g)": 0.2, "ScBr3(g)": 0.18}, "left_after_its_purge": {"Al*": 14, "C2*": 6.6, "Al(CH3)*": 2.8, "C*": 0.58}, "change_in_solids": {"Al3Sc(s)": 0.84, "Al(s)": 0.19}}, {"dose": "H2", "gases_given_off_less_taken_up": {"H2(g)": -4.7, "C2H4(g)": 4.0, "Al(CH3)3(g)": 0.15, "C2H2(g)": 0.074, "CH4(g)": 0.018}, "left_after_its_purge": {"Al*": 14, "C2*": 3.2, "C*": 1.4}, "change_in_solids": {"Al(s)": 2.6}}]}, "simulated_window_up_to_400_°C": {"rev-vdW-DF2": "none", "r²SCAN+rVV10": "none", "optB88-vdW": "none", "RPBE": "none", "agreement": "No functional has one.", "rev-vdW-DF2, if every adsorbate crowds every other": "none", "rev-vdW-DF2, if a metal atom can join or leave the film with one halogen, as at a kink": "none", "self-limited growth, without the window's other conditions": {"rev-vdW-DF2": "175 to 325 °C", "r²SCAN+rVV10": "none", "optB88-vdW": "none", "RPBE": "none"}}}